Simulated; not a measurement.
{"property": "capture of carriers at a defect's level", "host": "Hf₀.₅Zr₀.₅O₂ in hafnia's polar orthorhombic form, with Hf and Zr in alternate (001) planes", "formula": "HfZrO4", "space_group": "Pc", "defect": "Al on a site of Hf next to Si on a site of Hf", "symbol": "Al_Hf–Si_Hf", "level": "(0/-1)", "method": "Every value is calculated by DFT, and not measured, in our plane-wave PAW DFT code. Each is under its method's name: the screened hybrid HSE06; DD-r²SCAN, which is r²SCAN with a share of 1/ε∞ = 0.205 of unscreened exact exchange; the middle-range hybrid HISS; or plain r²SCAN, whose gap is too narrow. The cell has 144 sites, on r²SCAN's lattice, with one mean-value k-point and smooth cutoffs centred on 510 eV (HSE06 and HISS) and 540 eV (DD-r²SCAN and r²SCAN). Each charge's start came from a search of many sites, shapes and spins in r²SCAN and HSE06, on an earlier build. HSE06 relaxed those starts. To find two states that a downhill path joins, one charge's structure is then given the other charge and relaxed. Each method relaxed both states at those spins, and followed each along the line through the minima, with closed shells kept unpolarised. Lower electronic states were searched for at both minima's structures, and not at the other points. The points take a looser SCF tolerance than the default, which moved a test's energy by under 0.2 meV. Where the carrier leaves its orbital on the defect, the difference of the two curves is extended as a straight line. Levels have Kumagai and Oba's correction (Phys. Rev. B 89, 195205), and count from that method's own band edges. The ions beyond the cell are added, as a second vibration that a point charge displaces, to the relaxation energies, Huang–Rhys factors, light, barriers and cross-sections. Cross-sections follow Alkauskas, Yan and Van de Walle (Phys. Rev. B 90, 075202), on each method's anharmonic curves. All take HSE06's electron–phonon coupling with the bands within 26 meV of the edge, uncorrected for the cell's charge, and a point charge's Sommerfeld factor at HSE06's harmonic mean mass. That analysis is by our own code. There is no spin–orbit coupling, dispersion term, vibrational entropy or narrowing of the gap by vibrations.", "lab_check": {"result": "This kind missed most of the marks that were set before it was compared with measurements. Only its levels passed. The figures are HSE06's, mostly for Si, Ge and GaN, and no gate oxide or silicon nitride was checked.", "levels": "Passed in HSE06 and DD-r²SCAN, and missed in the other two. 55 of 57 were found, and missed by 0.13 eV on average (10% of the gap), and by up to 0.67. DD-r²SCAN's missed by 0.13, HISS's by 0.18 and r²SCAN's by 0.28. Differences within a host missed by 0.14 eV, which is 90% of their mean size, though those over 0.2 eV had the right sign in 93% of pairs. The only three in oxides (Ga₂O₃ and ZnO) were all about 0.4 eV too shallow (34 to 71% of their depth). HSE06's gaps of GaN and AlN are 8% too narrow, and the other hybrids' 5 to 16% too wide. Oxides' gaps may be further off.", "relaxation_energies": "Missed. 20 were too large by 0.17 eV on average (53% of the measured mean), as an offset and not a factor, and the other hybrids' were larger still. In GaN about 0.07 eV of that comes from how the measured ones are defined. Changes within a host were good to 28%, and those over 0.1 eV had the right sign in 96% of pairs. Ten phonon energies were 37% too low, largely as they leave out the ions beyond the cell.", "light": "Missed. All 16 energies were too low, by 0.45 eV on average (17%; DD-r²SCAN's missed by 12% and HISS's by 11%) and by up to 1.3 in ZnO, though changes over 0.2 eV within a host all had the right sign. Ten widths in GaN were within 11% on average, but their order was unreliable.", "cross_sections": "Missed badly. 30 of 44 got a value. The 16 that release under three times their relaxation energy were off by a median factor of 10, and by up to 10⁵. The other 14 were off by a median factor of about 6,000, and by up to 10¹⁰ or more, nearly all too low, as were all 7 at attractive centres.", "barriers": "Missed. The cross-sections' own had a value for only 11, which missed by 0.02 eV on average, or as much as their size. Of the 16 classical barriers on the curves, 8 were under 0.1 eV, and the rest were 0.12 to 2.3 eV. So a high barrier or a small cross-section here doesn't show that the real capture is slow."}, "known_error": "A random sample, of 69 levels of 25 defects, was repeated in HSE06 in a cell about twice as large, at one k-point. In gaps over 2 eV the levels moved by 0.3% of the gap on average, the relaxation energies by 1.5% of their mean and the barriers by 5% of theirs. In narrower gaps those were 1.3%, 7% and 27%, the last mostly in a few cases. Cross-sections typically moved under twofold, but at worst by over 10⁵ (in Ge). By the later, fuller set of those repeats, about one in nine distances between the minima, and one in seven Huang–Rhys factors, moved by 10% or more. Searching 26 crossings in all coordinates changed their barriers by about 20% of their mean, and lowered 5 by over 0.1 eV. In a small cell, VASP's HSE06 repeated 172 sums of the two relaxation energies to 0.3% of their mean in the wider gaps, and to 0.5% in the narrower. In one more it ended in another electronic state, and was 55% higher. A barrier that rests on an extended curve is rough. Searching 61 defects again, with three times the random moves, found a lower state at 7 of their 183 stable charges (4%).", "definitions": "Q is the mass-weighted distance along the straight line from the higher charge's minimum (x = 0) to the lower's (x = 1). A charge's relaxation energy is its energy at the other's structure above its own minimum. Its phonon energy is from the cell's curvature along Q about that minimum, and its Huang–Rhys factor counts the phonons in its relaxation. A barrier on the curves is the least classical energy at which the two states meet, with the carrier at its band's edge. Tunnelling or a crossing off the line can make a real activation energy far lower, and a repulsive centre's field adds to it. Marcus's is (released − λ)²/4λ, for the mean relaxation energy λ, where the two are within twofold. A capture is inverted if it releases more than the final charge's relaxation energy. Light's energies are vertical ones, between the level and that band's edge. They're given where they lie in the gap and both charges keep the carrier on the defect, and don't show that it glows. A width is at half height, for a Gaussian. It takes one vibration along the line for all those in the cell, and so is narrower than they would give wherever soft and stiff ones both take part. A cross-section is for direct capture by many phonons alone, into one final structure, and is the coefficient over √(3kT/m), with the density-of-states mass. It leaves out capture through excited or hydrogen-like states, other vibrations, Auger capture and light, so a real one can be far larger. The carrier is taken to be in its band, though many oxides trap holes by themselves. A host's atom between the sites, with an empty site beside it, has sometimes just swung aside by about 1 Å, with its bonds whole. A small v is a vacancy.", "notes_with_values_in_HSE06_unless_they_name_another_method": ["In this host HSE06 traps a hole with no defect, about 0.35 eV from its band's edge. So a defect binds one only by as much as its level is deeper than that.", "Some of these results are doubtful; see the notes after them."], "band_gap_eV": {"HSE06": 5.62, "DD-r²SCAN": 6.33, "HISS": 6.49, "r²SCAN": 4.47}, "level_above_valence_band_eV": {"HSE06": 1.43, "DD-r²SCAN": 1.83, "HISS": 1.97, "r²SCAN": 0.75}, "distance_between_the_minima_u½Å": {"HSE06": 4.42, "DD-r²SCAN": 4.62, "HISS": 4.59, "r²SCAN": 4.3}, "longest_move_of_an_atom_Å": {"HSE06": 0.46, "DD-r²SCAN": 0.47, "HISS": 0.45, "r²SCAN": 0.47}, "part_of_each_relaxation_energy_from_ions_beyond_the_cell_eV": 0.29, "states": [{"charge": 0, "net_spin_μB": 1, "structure_in_HSE06": "One Al lies 0.37 Å from a 7-fold site of Hf, with 6 O at 1.83 to 2.07 Å. One Si lies on a 7-fold site of Hf, with 4 O at 1.66 to 1.70 Å. Those two atoms are 4.04 Å apart.", "relaxation_is_a_rough_one_from_an_extended_curve_in": "r²SCAN", "relaxation_energy_eV": {"HSE06": 1.5, "DD-r²SCAN": 1.63, "HISS": 1.81, "r²SCAN": 1.39}, "phonon_energy_meV": {"HSE06": 27, "DD-r²SCAN": 27, "HISS": 28, "r²SCAN": 25}, "Huang_Rhys_factor": {"HSE06": 48.0, "DD-r²SCAN": 54.0, "HISS": 59.0, "r²SCAN": 47.0}}, {"charge": -1, "net_spin_μB": 0, "structure_in_HSE06": "One Al lies on a 7-fold site of Hf, with 6 O at 1.84 to 2.05 Å. One Si lies 0.30 Å from a 7-fold site of Hf, with 4 O at 1.66 to 1.70 Å. Those two atoms are 3.93 Å apart. Of the host's other atoms, these have drawn together: Zr–O from 3.23 to 2.60 Å.", "relaxation_energy_eV": {"HSE06": 1.83, "DD-r²SCAN": 1.87, "HISS": 1.95, "r²SCAN": 1.63}, "phonon_energy_meV": {"HSE06": 26, "DD-r²SCAN": 26, "HISS": 26, "r²SCAN": 25}, "Huang_Rhys_factor": {"HSE06": 63.0, "DD-r²SCAN": 65.0, "HISS": 66.0, "r²SCAN": 57.0}}], "electron_capture": {"reaction": "Al_Hf–Si_Hf(0) + e⁻ → Al_Hf–Si_Hf(-1)", "centre": "neutral", "energy_released_eV": {"HSE06": 4.19, "DD-r²SCAN": 4.5, "HISS": 4.53, "r²SCAN": 3.72}, "Marcus's_barrier_eV": {"HSE06": 0.95, "DD-r²SCAN": 1.09, "HISS": 0.93, "r²SCAN": 0.81}, "emitted_light_eV": {"HSE06": 2.35, "DD-r²SCAN": 2.63, "HISS": 2.58, "r²SCAN": 2.09}, "its_width_at_0_K_eV": {"HSE06": 0.6, "DD-r²SCAN": 0.59, "HISS": 0.6, "r²SCAN": 0.57}, "absorbed_light_that_frees_the_carrier_eV": {"DD-r²SCAN": 6.13, "HISS": 6.33}, "direct_multiphonon_cross_section_at_300_K_cm²": {"HSE06": 7.8e-24, "DD-r²SCAN": "under 1e-24", "HISS": "under 1e-24", "r²SCAN": 1.5e-22}, "in_HSE06": {"coupling_eV_per_u½Å": 0.015, "coupling_taken_at": "Al_Hf–Si_Hf(-1)", "Sommerfeld_factor_at_300_K": 1.0, "coefficient_at_300_K_cm³_per_s": 6.8e-17, "cross_section_cm²": {"150 K": "under 1e-24", "450 K": 3.9e-22}, "its_activation_energy_near_300_K_eV": 0.23}}, "hole_capture": {"reaction": "Al_Hf–Si_Hf(-1) + h⁺ → Al_Hf–Si_Hf(0)", "centre": "attractive", "energy_released_eV": {"HSE06": 1.43, "DD-r²SCAN": 1.83, "HISS": 1.97, "r²SCAN": 0.75}, "barrier_rests_on_an_extended_curve_in": "DD-r²SCAN, HISS and r²SCAN", "barrier_on_the_curves_eV": {"HSE06": 0.0, "DD-r²SCAN": 0.01, "HISS": 0.01, "r²SCAN": 0.08}, "Marcus's_barrier_eV": {"HSE06": 0.01, "DD-r²SCAN": 0.0, "HISS": 0.0, "r²SCAN": 0.09}, "emitted_light_eV": {"DD-r²SCAN": 0.2, "HISS": 0.16}, "absorbed_light_that_frees_the_carrier_eV": {"HSE06": 3.27, "DD-r²SCAN": 3.7, "HISS": 3.92, "r²SCAN": 2.38}, "doubts_on_the_cross_section": "A value over 1.7e-14 cm² passes what s-wave scattering allows at 300 K, so it only shows that the capture is very fast.", "direct_multiphonon_cross_section_at_300_K_cm²": {"HSE06": 1.2e-13, "DD-r²SCAN": 9.5e-14, "HISS": 9.6e-14, "r²SCAN": 4.6e-15}, "its_range_among_the_hybrids_in_decades": 0.1, "in_HSE06": {"coupling_eV_per_u½Å": 0.014, "coupling_taken_at": "Al_Hf–Si_Hf(0)", "Sommerfeld_factor_at_300_K": 9.0, "coefficient_at_300_K_cm³_per_s": 8.6e-07, "cross_section_cm²": {"150 K": 2.7e-13, "450 K": 6.7e-14}, "its_activation_energy_near_300_K_eV": -0.03}}, "agreement_between_methods": {"the_level_lies": {"in the gap's lower half": "HSE06, DD-r²SCAN, HISS and r²SCAN"}, "the_lower_barrier_on_the_curves_is": {"the hole's": "HSE06, DD-r²SCAN, HISS and r²SCAN"}, "the_electron's_capture_is": {"inverted": "HSE06, DD-r²SCAN, HISS and r²SCAN"}, "the_hole's_capture_is": {"not inverted": "HSE06 and r²SCAN", "inverted": "DD-r²SCAN and HISS"}, "range_of_λ_among_the_hybrids_as_percent_of_its_mean": 12}, "atoms_in_HSE06": {"orbital_that_takes_the_carrier": "By Löwdin's projections at x = 0.5 and one k-point, which can make like atoms differ, it has 57% on O5 (mostly p) and 23% on O10 (mostly p), and 2% on the half of the atoms that is furthest from the defect.", "bonds_and_near_distances_that_change_most_Å_from_0_to_-1": ["Zr2–O5 3.202 → 2.597", "O5–O10 2.19 → 2.60", "O16–Zr1 2.371 → 2.729", "Zr1–O5 2.146 → 1.964", "Zr1–O14 2.141 → 2.297", "O10–Zr1 3.065 → 2.921", "O7–Al1 1.914 → 2.044"], "columns": "atom | place at x = 0, in Å from the defect's middle | move to x = 1, in Å | moments at x = 0 and 1, in μB | Bader charges likewise", "nearest_atoms": ["Al1 | 1.52 -1.32 0.05 | -0.07 0.10 -0.14 | 0.01 0.00 | 2.59 2.59", "Si1 | -1.52 1.32 -0.05 | -0.02 -0.01 0.01 | 0.00 0.00 | 3.28 3.28", "O1 | -2.19 0.04 -0.86 | -0.10 0.03 0.02 | 0.01 0.00 | -1.56 -1.56", "O2 | -0.64 2.22 -1.19 | -0.05 0.01 0.01 | 0.01 0.00 | -1.56 -1.57", "O3 | -0.82 0.54 1.28 | -0.02 0.00 0.01 | 0.01 0.00 | -1.53 -1.54", "O4 | -2.58 2.34 0.81 | -0.01 0.01 0.00 | 0.00 0.00 | -1.55 -1.55", "O5 | 0.77 -0.07 -1.05 | -0.39 -0.18 -0.17 | 0.66 0.00 | -1.01 -1.44", "O6 | 1.83 -0.23 1.57 | -0.02 0.05 -0.12 | 0.00 0.00 | -1.46 -1.47", "O7 | 2.59 -2.55 1.06 | -0.03 0.02 -0.04 | 0.00 0.00 | -1.46 -1.44", "O8 | 0.04 -2.21 0.92 | -0.03 0.00 -0.02 | 0.00 0.00 | -1.47 -1.46", "O9 | 2.23 -2.54 -1.41 | -0.04 0.03 -0.02 | 0.00 0.00 | -1.46 -1.47", "O10 | 2.95 -0.19 -0.93 | 0.01 0.02 -0.05 | 0.26 0.00 | -1.28 -1.44", "O11 | 0.01 2.94 1.21 | 0.01 0.00 -0.01 | 0.00 0.00 | -1.35 -1.35", "O12 | -3.21 2.67 -1.64 | -0.01 0.02 -0.02 | 0.00 0.00 | -1.32 -1.33", "O13 | -0.53 -2.44 -1.62 | -0.08 -0.17 -0.05 | 0.01 0.00 | -1.32 -1.31", "Zr1 | 0.94 1.34 -2.66 | -0.08 -0.17 0.16 | 0.00 0.00 | 2.75 2.72", "Zr2 | -1.68 -1.23 -2.74 | 0.06 0.07 0.14 | 0.00 0.00 | 2.74 2.75", "O14 | -0.07 2.82 -3.83 | 0.00 -0.02 0.01 | 0.00 0.00 | -1.40 -1.41", "O15 | 5.60 0.42 -0.94 | 0.03 0.00 -0.01 | 0.01 0.00 | -1.37 -1.38", "O16 | 2.55 2.47 -3.99 | 0.08 0.08 -0.06 | 0.00 0.00 | -1.38 -1.37"]}, "curves_in_HSE06": {"columns": "x | Q in u½Å | the cell's energy in eV above its own minimum, of Al_Hf–Si_Hf(0) | of Al_Hf–Si_Hf(-1). Brackets mark a point that the curve leaves out, as one charge's electrons are changing their state there or before it, and a dash one that wasn't obtained.", "points": ["-1.09 | -4.81 | 2.626 | (7.354)", "-0.83 | -3.65 | 1.424 | 5.572", "-0.56 | -2.49 | 0.623 | 3.991", "-0.30 | -1.33 | 0.167 | 2.691", "0.00 | 0.00 | 0.000 | 1.546", "0.25 | 1.10 | 0.099 | 0.856", "0.50 | 2.21 | 0.370 | 0.377", "0.75 | 3.31 | 0.764 | 0.095", "1.00 | 4.42 | 1.212 | 0.000", "1.30 | 5.76 | (1.540) | 0.149", "1.60 | 7.08 | – | 0.633", "1.87 | 8.27 | – | 1.456", "2.11 | 9.34 | – | 2.679"]}, "host_crystal": {"primitive_cell_Å": ["0.0000 5.0511 0.0000", "-0.0077 0.0000 5.0781", "5.2654 0.0000 -0.0080"], "supercell_matrix": [[-2, 1, -1], [1, -2, -1], [-1, -2, 1]], "nearest_image_Å": 12.5, "means_over_directions_in_r²SCAN": {"optical_permittivity": 4.88, "static_permittivity": 23.6, "mean_longitudinal_optical_phonon_meV": 83}, "masses_of_one_band_and_valley_in_HSE06": {"electron": {"density_of_states": 1.8, "harmonic_mean": 1.8}, "hole": {"density_of_states": 2.5, "harmonic_mean": 1.7}}}, "notes_on_the_results": {"notes_with_values_in_HSE06_unless_they_name_another_method": ["The search for starts, in HSE06 or r²SCAN, met a state well under its own lowest Al_Hf–Si_Hf(0), at this charge or another, in which the host had rearranged further or another defect had formed. That state wasn't taken as a start.", "This Al_Hf–Si_Hf(-1) lies 0.44 eV above the lowest that was found at that charge, and so is metastable. The level between the two charges' lowest states is at 0.99 eV from the valence band's edge."]}, "run_times": ["HSE06 relaxation and search for lower electronic states in our DFT code, 4 runs (144 atoms): 27 to 46 s each on one H100.", "HSE06 in our DFT code: both charges' relaxations, the points of both curves, and the searches for lower electronic states (144 atoms): 213 s on one H100.", "HSE06 relaxation of the perfect supercell, and band edges in the primitive cell, in our DFT code (144 atoms): 24 s on one H200.", "HSE06 electron–phonon couplings with the band edges in our DFT code (144 atoms): 142 s on one H100.", "DD-r²SCAN in our DFT code: both charges' relaxations, the points of both curves, and the searches for lower electronic states (144 atoms): 283 s on one H100.", "DD-r²SCAN relaxation of the perfect supercell, and band edges in the primitive cell, in our DFT code (144 atoms): 24 s on one H200.", "HISS in our DFT code: both charges' relaxations, the points of both curves, and the searches for lower electronic states (144 atoms): 303 s on one H100.", "HISS relaxation of the perfect supercell, and band edges in the primitive cell, in our DFT code (144 atoms): 34 s on one H200.", "r²SCAN in our DFT code: both charges' relaxations, the points of both curves, and the searches for lower electronic states (144 atoms): 1,262 s on 32 vCPUs (Intel Xeon Platinum 8488C).", "r²SCAN relaxation of the perfect supercell, and band edges in the primitive cell, in our DFT code (144 atoms): 17 s on 32 vCPUs (AMD EPYC)."]}